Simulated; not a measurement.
{"formula": "CsHfCl14", "space_group": "P1", "property": "Bader charges", "method": {"name": "r²SCAN+rVV10, with Bader's analysis of the density", "program": "our DFT code", "known_error": "In our tests on over 100 crystals, our DFT code's and VASP's mean charges of an element differed by 0.01 e in the median, and by about 0.3 e at most, in perchlorates, where our DFT code's match a calculation with all the electrons."}, "notes": ["Sites are numbered by element in the order of the structure's list, and are given only where an element's atoms differ by 0.05 e or more.", "A Bader charge is not an oxidation state: in a salt it's usually smaller, and in an alloy it also counts how the atoms share the space.", "Our own script averages the atoms' charges, and gives any maximum of the density on a bond between two like atoms of a non-metal or metalloid to those atoms.", "The values leave out spin–orbit coupling.", "The remaining notes are on the crystal's structure and ground state.", "Where the moments lie on non-metals, the gap in r²SCAN+rVV10 can be far narrower than a hybrid functional's.", "r²SCAN+rVV10 can choose the wrong magnetic order, or give one to a crystal that really has none."], "caution": "The crystal's structure or ground state is in some doubt; see the notes after the results.", "values": {"mean_charges_e": {"Cs": 0.89, "Hf": 2.48, "Cl": -0.24}, "charges_of_unlike_sites_e": {"Cl1": 0.0, "Cl2": -0.35, "Cl3": -0.6, "Cl4": -0.64, "Cl5": -0.62, "Cl6": 0.08, "Cl7": 0.07, "Cl8": -0.62, "Cl9": -0.01, "Cl10": -0.04, "Cl11": -0.02, "Cl12": -0.03, "Cl13": -0.03, "Cl14": -0.56}, "mean_basin_volumes_Å3": {"Cs": 36.3, "Hf": 11.6, "Cl": 29.7}}, "structure": {"cell": {"a": 7.98, "b": 7.078, "c": 9.259, "alpha": 87.04, "beta": 109.45, "gamma": 101.15}, "sites": [["Cs", "1a", 0, 0, 0], ["Hf", "1a", 0.3674, 0.5976, 1.0202], ["Cl", "1a", 0.1174, 0.773, 0.5268], ["Cl", "1a", 0.2478, 0.3824, 0.7778], ["Cl", "1a", 0.4075, 0.2933, 1.1644], ["Cl", "1a", 0.3357, 0.8809, 0.8601], ["Cl", "1a", 0.4027, 0.7716, 0.2408], ["Cl", "1a", 0.4932, 0.3425, 0.472], ["Cl", "1a", 0.5595, 0.3856, 0.7001], ["Cl", "1a", 0.6684, 0.6123, 1.0122], ["Cl", "1a", 0.7961, 0.1991, 0.2629], ["Cl", "1a", 0.6024, -0.1047, 0.6677], ["Cl", "1a", 0.8178, 0.8568, 0.6111], ["Cl", "1a", 1.0675, 0.2379, 0.3522], ["Cl", "1a", 0.9384, 0.7026, 0.315], ["Cl", "1a", 1.0357, 0.5004, 0.9508]], "relaxed_in": "r²SCAN+rVV10", "starting_structure": "a calculated one from the Alexandria database"}, "ground_state": {"method": "r²SCAN+rVV10", "program": "our DFT code", "energy_above_hull_meV_per_atom": 77, "magnetic_order": "ferromagnetic", "kind_of_order_is_decided_in_this_method": false}, "notes_on_the_results": {"notes": ["The basins leave out 4% of the cell, where the density is under 0.001 electrons per bohr³.", "The remaining notes are on the crystal's structure and ground state.", "The crystal's relaxation moved far from the starting structure.", "The magnetic order is undecided, since the lowest states are too close to rank with confidence. The spins lie 7.1 Å or more apart and hardly couple, so they would be paramagnetic at all but the lowest temperatures."]}, "run_times": {"this_property": ["Our DFT code, r²SCAN+rVV10 single point with Bader charges (16 atoms, 96 k-points, spin-polarised): 3.2 min on 16 vCPUs (Intel Xeon)."]}}